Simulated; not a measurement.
{"material": "Sr₀.₅Pb₀.₅Ti₀.₇₅Ge₀.₂₅O₃/YInO₃ on SrTiO₃(001)", "family": "junctions of perovskite oxides", "design": {"substrate": "SrTiO3", "face": "001", "first": "Sr0.5Pb0.5Ti0.75Ge0.25O3", "second": "YInO3"}, "junction": "Sr₀.₅Pb₀.₅Ti₀.₇₅Ge₀.₂₅O₃/YInO₃ on SrTiO₃(001)", "structure": "perovskite", "substrate": "SrTiO₃", "face": "(001)", "method": {"program": "dft", "version": "0.2.0 for most permittivities and relaxations of superlattices", "settings": "PAW at 520 eV. Each layer is relaxed in r²SCAN as a strained bulk crystal. Its band edges are those of a dielectric-dependent hybrid, which is PBE0 with its share of exact exchange set once to the inverse of the layer's electronic permittivity in r²SCAN. r²SCAN adds the shifts from a finer k-mesh and from spin–orbit coupling. The potentials at the atoms of an r²SCAN superlattice line up the two layers, whose middles are held while the interfaces relax, and the barriers are the mean of its two interfaces'."}, "check_against_measurements": {"summary": "The barrier for holes was compared with five measured junctions (Schafranek et al., 2011; Treske et al., 2015; Baniecki et al., 2017; Kim et al., 2019; Hoffmann et al., 2026), which are too few for a verdict. Two of the five are photoemission values that their authors think 0.3 and 0.4 eV too small, and two more junctions were left out since laboratories disagree. Its mean error was 0.58 eV in a value, more than the measured values' mean size of 0.34 eV, and 0.43 eV in a change between two junctions, which beats predicting no change (0.73 eV) only through one of the five. Two barriers calculated as 1.1 eV were measured as 0.16 and 0.30 eV, and one calculated as −0.54 eV as 0.15 eV. HSE06, which hadn't been chosen beforehand, did better on the same five, with 0.37 eV in a value and 0.16 eV in a change. The barrier for electrons did worse than predicting no change, with a mean error of 1.2 eV on six junctions, whose values were derived from valence offsets and gaps, or from tunnelling fits that their authors call underestimates (Kim et al., 2017 and 2019; Cho et al., 2021). Alloys and the gaps are unchecked.", "properties": {"barrier for holes": {"bar": "missed, with too few cases, an error in a change of 0.43 eV, against a bar of 0.35 and 0.73 for predicting no change, and an error in a value of 0.58 eV, against a bar of 0.17", "least_change_taken_as_resolved": "0.75 eV"}}, "failed": {"barrier for electrons": "an error in a change of 0.83 eV, against a bar of 0.13 and 0.27 for predicting no change"}}, "warnings": "An alloy is one small ordered cell, the interfaces are undoped, and the atoms don't vibrate. Whether a layer could be grown, or would relax its strain, separate or take another structure, is untested. Each bulk layer keeps a centre of inversion, so a ferroelectric is calculated unpolarised. The superlattice's free planes can polarise. In five junctions with a titanate, barring their moves in the plane changed the r²SCAN line-up by up to 0.05 eV. Relaxed in the DFT code's r²SCAN, eleven alloys' lattice constants lay from 0.1% below to 0.8% above the interpolated ones, so an alloy's strains can be out by that much. Two B cations in equal amounts are in rock-salt order, whose gap may be far from a random alloy's. The layers share an AO plane at one interface and a BO₂ plane at the other, and the barriers are the mean of the two. Those planes leave no charge even where the cations' valences differ, so any electron gas is left out.", "definitions": "The barrier for electrons is the second layer's conduction edge less the first's, and that for holes is the first's valence edge less the second's. Of the four methods, the last is the result, and the only one that the check against measurements speaks of. The substrate only sets the lattice in the plane. Strain is positive under tension, against a lattice that in an alloy is interpolated linearly between calculated ones.", "barriers_from_the_first_layer_into_the_second_eV": {"r²SCAN": {"electrons": 1.449, "holes": 0.103}, "HSE06": {"electrons": 1.244, "holes": 0.357}, "dielectric-dependent hybrid": {"electrons": 1.467, "holes": 0.699}, "that hybrid with spin–orbit coupling": {"electrons": 1.481, "holes": 0.707}}, "calculated_alignment": "straddling (type I)", "layers": [{"material": "Sr₀.₅Pb₀.₅Ti₀.₇₅Ge₀.₂₅O₃", "is_an_ordered_model_of_an_alloy": true, "strains_along_the_cell_vectors_in_the_plane_percent": [0.27, 0.27], "principal_strains_in_the_plane_percent": [0.27, 0.27], "strain_along_the_growth_percent": -0.15, "mean_bonds_A": {"Ti–O": 1.962, "Ge–O": 1.915}, "mean_B_O_B_angles_degrees": {"in the plane": 178.7, "across the plane": 179.9}, "electronic_permittivity_r2scan": 6.05, "share_of_exact_exchange": 0.165, "orbitals_of_the_edges_r2scan": {"valence": {"O 2p": 0.724, "Pb 6s": 0.273}, "conduction": {"Ti 3d": 0.999}}, "gap_eV": {"r²SCAN": 1.854, "HSE06": 2.674, "dielectric-dependent hybrid": 2.733, "that hybrid with spin–orbit coupling": 2.709}, "structure_before_relaxing_A": {"symbols": ["O", "O", "O", "O", "O", "O", "O", "O", "O", "O", "O", "O", "Ti", "Ti", "Ti", "Ge", "Sr", "Pb", "Sr", "Pb"], "cell": [[5.524, 0.0, 0.0], [0.0, 5.524, 0.0], [0.0, 0.0, 7.7783]], "positions": [[1.2429, 1.5191, -0.194455], [4.0049, 1.2429, 0.194455], [1.5191, 4.2811, -0.194455], [4.2811, 4.0049, 0.194455], [0.276203, 0.0, 1.944575], [2.485797, 2.762, 1.944575], [1.2429, 1.5191, 4.083605], [4.0049, 1.2429, 3.694695], [1.5191, 4.2811, 4.083605], [4.2811, 4.0049, 3.694695], [-0.276203, 0.0, 5.833725], [3.038203, 2.762, 5.833725], [0.0, 0.0, 0.0], [2.762, 2.762, 0.0], [0.0, 0.0, 3.88915], [2.762, 2.762, 3.88915], [2.762, 0.0, 1.944575], [0.0, 2.762, 1.944575], [2.762, 0.0, 5.833725], [0.0, 2.762, 5.833725]]}, "structure_after_relaxing_A": {"symbols": ["O", "O", "O", "O", "O", "O", "O", "O", "O", "O", "O", "O", "Ti", "Ti", "Ti", "Ge", "Sr", "Pb", "Sr", "Pb"], "cell": [[5.524, 0.0, 0.0], [0.0, 5.524, 0.0], [-2.7e-05, 6e-06, 7.779072]], "positions": [[1.399682, 1.364942, 7.778879], [4.123304, 1.363952, 0.001896], [1.400669, 4.160054, 7.777177], [4.124292, 4.159064, 0.000193], [0.001464, -0.001161, 1.954746], [2.760406, 2.763238, 1.98665], [1.417238, 1.390917, 3.889749], [4.107111, 1.391292, 3.887564], [1.416862, 4.132714, 3.891508], [4.106735, 4.13309, 3.889323], [5.522509, 0.001167, 5.824326], [2.763567, 2.760768, 5.792422], [-0.0, -0.0, 0.0], [2.762, 2.762, 0.0], [-1.3e-05, 3e-06, 3.889536], [2.761987, 2.762003, 3.889536], [2.761869, -9.7e-05, 1.95347], [-5.1e-05, 2.761867, 1.969008], [2.762104, 0.000103, 5.825602], [2.4e-05, 2.76214, 5.810064]]}}, {"material": "YInO₃", "is_an_ordered_model_of_an_alloy": false, "strains_along_the_cell_vectors_in_the_plane_percent": [-2.68, -2.68], "principal_strains_in_the_plane_percent": [-2.68, -2.68], "strain_along_the_growth_percent": 4.54, "mean_bonds_A": {"In–O": 2.159}, "mean_B_O_B_angles_degrees": {"in the plane": 136.2, "across the plane": 135.5}, "electronic_permittivity_r2scan": 4.18, "share_of_exact_exchange": 0.239, "orbitals_of_the_edges_r2scan": {"valence": {"O 2p": 0.934, "In 4d": 0.062}, "conduction": {"O 2s": 0.274, "O 2p": 0.13, "In 5s": 0.334, "Y 4s": 0.011, "Y 5s": 0.249}}, "gap_eV": {"r²SCAN": 3.406, "HSE06": 4.275, "dielectric-dependent hybrid": 4.899, "that hybrid with spin–orbit coupling": 4.898}, "structure_before_relaxing_A": {"symbols": ["O", "O", "O", "O", "O", "O", "O", "O", "O", "O", "O", "O", "In", "In", "In", "In", "Y", "Y", "Y", "Y"], "cell": [[5.524, 0.0, 0.0], [0.0, 5.524, 0.0], [0.0, 0.0, 8.158804]], "positions": [[1.2429, 1.5191, -0.203972], [4.0049, 1.2429, 0.203972], [1.5191, 4.2811, -0.203972], [4.2811, 4.0049, 0.203972], [0.276197, 0.0, 2.039701], [2.485803, 2.762, 2.039701], [1.2429, 1.5191, 4.283374], [4.0049, 1.2429, 3.87543], [1.5191, 4.2811, 4.283374], [4.2811, 4.0049, 3.87543], [-0.276197, 0.0, 6.119103], [3.038197, 2.762, 6.119103], [0.0, 0.0, 0.0], [2.762, 2.762, 0.0], [0.0, 0.0, 4.079402], [2.762, 2.762, 4.079402], [2.762, 0.0, 2.039701], [0.0, 2.762, 2.039701], [2.762, 0.0, 6.119103], [0.0, 2.762, 6.119103]]}, "structure_after_relaxing_A": {"symbols": ["O", "O", "O", "O", "O", "O", "O", "O", "O", "O", "O", "O", "In", "In", "In", "In", "Y", "Y", "Y", "Y"], "cell": [[5.524, 0.0, 0.0], [0.0, 5.524, 0.0], [0.0, 0.0, 8.39142]], "positions": [[1.081411, 1.672481, 7.72727], [3.843411, 1.089519, 0.664151], [1.680589, 4.434481, 7.72727], [4.442589, 3.851519, 0.664151], [0.780324, 0.356829, 2.097855], [1.981676, 3.118829, 2.097855], [1.081411, 1.672481, 4.859861], [3.843411, 1.089519, 3.53156], [1.680589, 4.434481, 4.859861], [4.442589, 3.851519, 3.53156], [4.743676, -0.356829, 6.293565], [3.542324, 2.405171, 6.293565], [-0.0, 0.0, -0.0], [2.762, 2.762, -0.0], [0.0, 0.0, 4.19571], [2.762, 2.762, 4.19571], [2.898533, -0.323773, 2.097855], [-0.136533, 2.438227, 2.097855], [2.625467, 0.323773, 6.293565], [0.136533, 3.085773, 6.293565]]}}], "superlattice": {"thicknesses_A": {"Sr₀.₅Pb₀.₅Ti₀.₇₅Ge₀.₂₅O₃": 21.4, "YInO₃": 27.3}, "atoms_held": [1, 3, 6, 8, 11, 14, 17, 20, 23, 26, 29, 31, 34, 36, 39, 42, 45, 48, 51, 53, 56, 59, 63, 66, 70, 73, 76, 79, 82, 85, 89, 92, 95, 98, 102, 105, 108, 111, 115, 118], "structure_before_relaxing_A": {"symbols": ["O", "O", "O", "O", "O", "O", "O", "O", "O", "O", "O", "O", "O", "O", "O", "O", "O", "O", "O", "O", "O", "O", "O", "O", "O", "O", "O", "O", "O", "O", "O", "O", "O", "Ti", "Ti", "Ti", "Ti", "Ti", "Ti", "Ti", "Ti", "Ge", "Ge", "Ge", "Sr", "Sr", "Sr", "Pb", "Pb", "Pb", "Sr", "Sr", "Pb", "Pb", "Pb", "O", "O", "O", "O", "O", "O", "O", "O", "O", "O", "O", "O", "O", "O", "O", "O", "O", "O", "O", "O", "O", "O", "O", "O", "O", "O", "O", "O", "O", "O", "O", "O", "O", "O", "O", "O", "O", "O", "O", "In", "In", "In", "In", "In", "In", "In", "In", "In", "In", "In", "In", "In", "Y", "Y", "Y", "Y", "Y", "Y", "Y", "Y", "Y", "Y", "Y", "Y", "Y"], "cell": [[5.524, 0.0, 0.0], [0.0, 5.524, 0.0], [-7.4e-05, 1.6e-05, 48.664563]], "positions": [[1.399635, 1.364952, 48.66437], [1.399682, 1.364942, 7.778879], [1.399655, 1.364948, 15.557951], [4.123277, 1.363958, 7.780968], [4.12325, 1.363964, 15.56004], [1.400622, 4.160064, 48.662668], [1.400669, 4.160054, 7.777177], [1.400642, 4.16006, 15.556249], [4.124265, 4.15907, 7.779265], [4.124238, 4.159076, 15.558337], [0.001464, 5.522839, 1.954746], [0.001437, 5.522845, 9.733818], [0.00141, 5.522851, 17.51289], [2.760406, 2.763238, 1.98665], [2.760379, 2.763244, 9.765722], [2.760352, 2.76325, 17.544794], [1.417238, 1.390917, 3.889749], [1.417211, 1.390923, 11.668821], [1.417184, 1.390929, 19.447893], [4.107111, 1.391292, 3.887564], [4.107084, 1.391298, 11.666636], [4.107057, 1.391304, 19.445708], [1.416862, 4.132714, 3.891508], [1.416835, 4.13272, 11.67058], [1.416808, 4.132726, 19.449652], [4.106735, 4.13309, 3.889323], [4.106708, 4.133096, 11.668395], [4.106681, 4.133102, 19.447467], [5.522509, 0.001167, 5.824326], [5.522482, 0.001173, 13.603398], [2.763567, 2.760768, 5.792422], [2.76354, 2.760774, 13.571494], [2.763513, 2.76078, 21.350566], [-0.0, -0.0, -0.0], [5.523973, 6e-06, 7.779072], [5.523946, 1.2e-05, 15.558144], [2.761973, 2.762006, 7.779072], [2.761946, 2.762012, 15.558144], [5.523987, 3e-06, 3.889536], [5.52396, 9e-06, 11.668608], [5.523933, 1.5e-05, 19.44768], [2.761987, 2.762003, 3.889536], [2.76196, 2.762009, 11.668608], [2.761933, 2.762015, 19.44768], [2.761869, 5.523903, 1.95347], [2.761842, 5.523909, 9.732542], [2.761815, 5.523915, 17.511614], [5.523949, 2.761867, 1.969008], [5.523922, 2.761873, 9.74808], [5.523895, 2.761879, 17.527152], [2.762104, 0.000103, 5.825602], [2.762077, 0.000109, 13.604674], [2.4e-05, 2.76214, 5.810064], [-3e-06, 2.762146, 13.589136], [-3e-05, 2.762152, 21.368208], [1.081337, 1.672498, 22.826153], [1.081337, 1.672498, 31.217573], [1.081337, 1.672498, 39.608993], [3.843337, 1.089536, 24.154454], [3.843337, 1.089536, 32.545874], [3.843337, 1.089536, 40.937294], [3.843411, 1.089519, 0.664151], [1.680515, 4.434498, 22.826153], [1.680515, 4.434498, 31.217573], [1.680515, 4.434497, 39.608993], [4.442515, 3.851535, 24.154454], [4.442515, 3.851536, 32.545874], [4.442515, 3.851535, 40.937294], [4.442589, 3.851519, 0.664151], [0.78025, 0.356846, 25.588158], [0.78025, 0.356846, 33.979578], [0.78025, 0.356846, 42.370998], [1.981602, 3.118845, 25.588158], [1.981602, 3.118845, 33.979578], [1.981602, 3.118845, 42.370998], [1.081337, 1.672498, 28.350164], [1.081337, 1.672498, 36.741584], [1.081337, 1.672498, 45.133004], [3.843337, 1.089536, 27.021863], [3.843337, 1.089536, 35.413283], [3.843337, 1.089536, 43.804703], [1.680515, 4.434498, 28.350164], [1.680515, 4.434498, 36.741584], [1.680515, 4.434497, 45.133004], [4.442515, 3.851536, 27.021863], [4.442515, 3.851535, 35.413283], [4.442515, 3.851536, 43.804703], [4.743602, 5.167188, 21.392448], [4.743602, 5.167188, 29.783868], [4.743602, 5.167188, 38.175288], [4.743602, 5.167188, 46.566708], [3.54225, 2.405188, 29.783868], [3.54225, 2.405188, 38.175288], [3.54225, 2.405187, 46.566708], [5.523926, 1.7e-05, 23.490303], [5.523926, 1.7e-05, 31.881723], [5.523926, 1.7e-05, 40.273143], [2.761926, 2.762016, 23.490303], [2.761926, 2.762016, 31.881723], [2.761926, 2.762016, 40.273143], [2.762, 2.762, -0.0], [5.523926, 1.7e-05, 27.686013], [5.523926, 1.7e-05, 36.077433], [5.523926, 1.7e-05, 44.468853], [2.761926, 2.762016, 27.686013], [2.761926, 2.762016, 36.077433], [2.761926, 2.762016, 44.468853], [2.898459, 5.200244, 25.588158], [2.898459, 5.200244, 33.979578], [2.898459, 5.200244, 42.370998], [5.387393, 2.438244, 25.588158], [5.387393, 2.438244, 33.979578], [5.387393, 2.438244, 42.370998], [2.625393, 0.32379, 21.392448], [2.625393, 0.32379, 29.783868], [2.625393, 0.32379, 38.175288], [2.625393, 0.32379, 46.566708], [0.136459, 3.085789, 29.783868], [0.136459, 3.08579, 38.175288], [0.136459, 3.085789, 46.566708]]}, "structure_after_relaxing_A": {"symbols": ["O", "O", "O", "O", "O", "O", "O", "O", "O", "O", "O", "O", "O", "O", "O", "O", "O", "O", "O", "O", "O", "O", "O", "O", "O", "O", "O", "O", "O", "O", "O", "O", "O", "Ti", "Ti", "Ti", "Ti", "Ti", "Ti", "Ti", "Ti", "Ge", "Ge", "Ge", "Sr", "Sr", "Sr", "Pb", "Pb", "Pb", "Sr", "Sr", "Pb", "Pb", "Pb", "O", "O", "O", "O", "O", "O", "O", "O", "O", "O", "O", "O", "O", "O", "O", "O", "O", "O", "O", "O", "O", "O", "O", "O", "O", "O", "O", "O", "O", "O", "O", "O", "O", "O", "O", "O", "O", "O", "O", "In", "In", "In", "In", "In", "In", "In", "In", "In", "In", "In", "In", "In", "Y", "Y", "Y", "Y", "Y", "Y", "Y", "Y", "Y", "Y", "Y", "Y", "Y"], "cell": [[5.524, 0.0, 0.0], [0.0, 5.524, 0.0], [-7.4e-05, 1.6e-05, 48.664563]], "positions": [[1.0491, 1.527019, 48.091828], [1.399682, 1.364942, 7.778879], [1.422366, 1.341151, 15.506224], [4.123277, 1.363958, 7.780968], [4.128047, 1.378518, 15.625116], [1.579978, 4.434996, 48.101981], [1.400669, 4.160054, 7.777177], [1.369573, 4.124494, 15.484236], [4.124265, 4.15907, 7.779265], [4.094604, 4.168947, 15.609941], [0.166978, 5.52027, 1.885718], [0.001437, 5.522845, 9.733818], [0.164047, 5.495139, 17.499857], [2.592682, 2.776953, 2.02951], [2.760379, 2.763244, 9.765722], [2.5499, 2.815387, 17.579633], [1.427919, 1.346856, 3.980231], [1.417211, 1.390923, 11.668821], [1.319922, 1.486685, 19.666165], [4.101584, 1.368308, 3.841206], [4.107084, 1.391298, 11.666636], [3.996443, 1.280748, 19.196786], [1.389124, 4.114079, 3.979514], [1.416835, 4.13272, 11.67058], [1.631069, 4.336539, 19.741753], [4.100308, 4.124662, 3.831769], [4.106708, 4.133096, 11.668395], [4.237702, 4.049935, 19.217511], [5.472383, -0.012887, 5.825468], [5.522482, 0.001173, 13.603398], [2.81649, 2.758901, 5.793424], [2.76354, 2.760774, 13.571494], [3.146935, 2.570289, 21.24601], [-0.134253, 0.009865, -0.139847], [5.523973, 6e-06, 7.779072], [5.523458, 0.013945, 15.583369], [2.761973, 2.762006, 7.779072], [2.732134, 2.772078, 15.539294], [5.54376, 0.010788, 3.875653], [5.52396, 9e-06, 11.668608], [5.383707, 0.062336, 19.486208], [2.751945, 2.752072, 3.89824], [2.76196, 2.762009, 11.668608], [2.784297, 2.843333, 19.45307], [2.731561, 5.487289, 2.051796], [2.761842, 5.523909, 9.732542], [2.710054, 5.51373, 17.476528], [5.538628, 2.781537, 2.026086], [5.523922, 2.761873, 9.74808], [5.512104, 2.792859, 17.469866], [2.771473, -0.004558, 5.840475], [2.762077, 0.000109, 13.604674], [-0.0153, 2.780124, 5.822448], [-3e-06, 2.762146, 13.589136], [0.084594, 2.875782, 21.392153], [1.281267, 1.550078, 22.848977], [1.081337, 1.672498, 31.217573], [1.085271, 1.675312, 39.607548], [4.022658, 1.144502, 24.127313], [3.843337, 1.089536, 32.545874], [3.853504, 1.103122, 40.933863], [3.793838, 0.894382, 0.069877], [1.992934, 4.583901, 23.013871], [1.680515, 4.434498, 31.217573], [1.680019, 4.436521, 39.608661], [4.550124, 3.837831, 24.132195], [4.442515, 3.851536, 32.545874], [4.437052, 3.865357, 40.940231], [4.63437, 3.785834, 0.068778], [0.850695, 0.354801, 25.631727], [0.78025, 0.356846, 33.979578], [0.802989, 0.373284, 42.373102], [2.030786, 3.121665, 25.586192], [1.981602, 3.118845, 33.979578], [1.970677, 3.133369, 42.374173], [1.090821, 1.678772, 28.339294], [1.081337, 1.672498, 36.741584], [1.093653, 1.653829, 45.196479], [3.868239, 1.097394, 26.990381], [3.843337, 1.089536, 35.413283], [3.874209, 1.107851, 43.785373], [1.672969, 4.413518, 28.381996], [1.680515, 4.434498, 36.741584], [1.672787, 4.415347, 45.199021], [4.448268, 3.870522, 26.996803], [4.442515, 3.851535, 35.413283], [4.431388, 3.875595, 43.806309], [4.976514, 5.566973, 21.344525], [4.743521, 5.16678, 29.784094], [4.743602, 5.167188, 38.175288], [4.85052, 5.24937, 46.581411], [3.550383, 2.402466, 29.778399], [3.54225, 2.405188, 38.175288], [3.488086, 2.449423, 46.481669], [5.679073, -0.054676, 23.547287], [5.523926, 1.7e-05, 31.881723], [5.531061, 0.005978, 40.27402], [2.807546, 2.754032, 23.535565], [2.761926, 2.762016, 31.881723], [2.760313, 2.76753, 40.272215], [2.808086, 2.785871, -0.121439], [5.539944, -0.002983, 27.69074], [5.523926, 1.7e-05, 36.077433], [5.562519, 0.002987, 44.45625], [2.782583, 2.769606, 27.680744], [2.761926, 2.762016, 36.077433], [2.732365, 2.75646, 44.447651], [2.966349, 5.214631, 25.499463], [2.898459, 5.200244, 33.979578], [2.923882, 5.209614, 42.370807], [5.431531, 2.426693, 25.621123], [5.387393, 2.438244, 33.979578], [5.370294, 2.448102, 42.376146], [2.666804, 0.295381, 21.310502], [2.627351, 0.322254, 29.782253], [2.625393, 0.32379, 38.175288], [2.641077, 0.31215, 46.637477], [0.149071, 3.086949, 29.783631], [0.136459, 3.08579, 38.175288], [0.106609, 3.08004, 46.63271]]}}, "run_times": ["r²SCAN relaxation of a strained layer in the DFT code, 4 runs (20 atoms): 43 to 76 s each on 16 vCPUs (AMD EPYC, Intel Xeon).", "r²SCAN bands and permittivity of a strained layer in the DFT code, 2 runs (20 atoms): 161 to 163 s each on 16 vCPUs (AMD EPYC, Intel Xeon).", "r²SCAN, HSE06, dielectric-dependent hybrid and spin–orbit levels of a strained layer in the DFT code, 2 runs (20 atoms): 87 to 254 s each on 16 vCPUs (AMD EPYC).", "r²SCAN relaxation of the superlattice (120 atoms): 399 s on 16 vCPUs (Intel Xeon)."]}